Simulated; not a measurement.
{"formula": "Fr2PtSb", "space_group": "Amm2", "property": "Mössbauer parameters", "of": {"nucleus": "121Sb"}, "method": {"name": "r²SCAN+rVV10", "program": "dft", "known_error": "In our tests its isomer shifts missed 16 measured ones by 0.5 mm/s on average, and its quadrupole couplings missed 83 measured ones of various elements, three of them Sb's, by 10% in the median."}, "notes": ["The parameters are for atoms at rest. Velocities are for the γ ray of 37.13 keV. The coupling is eQVzz, for the ground level's tabulated quadrupole moment Q of −543 mb (Stone, IAEA, INDC(NDS)-0833, 2021). A site's number counts its element's sites in the structure's order.", "The hyperfine field rests on the calculated magnetic order, leaves out its orbital and dipolar parts, and isn't given as a value. At Sb in Pd₂MnSb it was 15% too large (Phys. Rev. C 13, OSTI 7362589).", "The isomer shift is against InSb, from the density at the nucleus by a straight line that is fitted to the measured shifts of 16 sites. In our tests that line put InSb itself at +0.47 mm/s, and not at zero. How well it ranks similar crystals hasn't been tested.", "Spin–orbit coupling is left out, which can move the gradients at and beside Pt and Sb. In our tests it moved some heavy elements' by next to nothing, and Bi's in Bi₂Se₃ by over half.", "The gradients are those of the magnetic state, whose order, uneven filling of the orbitals or slight distortion can give a site a gradient or an asymmetry that the structure's symmetry forbids.", "Where the asymmetry is near 1, the signs and Vzz's axis say little.", "The remaining notes are on the crystal's structure and ground state.", "Nearly all the compounds of Fr from which the hull is built are copies of like elements' compounds, so a missing competing phase is likelier than usual.", "r²SCAN+rVV10 can give a metal moments that are too large, or that the real one lacks, and can choose the wrong order."], "structure": {"cell": {"a": 7.132, "b": 11.935, "c": 7.774}, "sites": [["Fr", "4d", 0, 0.1632, 0], ["Fr", "4e", 0.5, 0.1724, 0.3918], ["Pt", "4c", 0.2989, 0, 0.7016], ["Sb", "2a", 0, 0, 0.5193], ["Sb", "2b", 0.5, 0, 0.9759]], "relaxed_in": "r²SCAN+rVV10", "starting_structure": "a guess, made by putting other elements into another crystal's structure, with its cell estimated from like compounds, by learned potentials and a fit to DFT's volumes"}, "values": {"sites": {"Sb1": {"isomer_shift_mm_per_s": 0.86, "quadrupole_coupling_mm_per_s": -6.92, "Vzz_1e21_V_per_m2": 15.8, "asymmetry": 0.83, "Vzz_axis": "along b", "contact_hyperfine_field_T": null}, "Sb2": {"isomer_shift_mm_per_s": 0.53, "quadrupole_coupling_mm_per_s": -5.13, "Vzz_1e21_V_per_m2": 11.7, "asymmetry": 0.68, "Vzz_axis": "along a", "contact_hyperfine_field_T": null}}, "mean_isomer_shift_mm_per_s": 0.7}, "ground_state": {"method": "r²SCAN+rVV10", "program": "dft", "energy_above_hull_meV_per_atom": 24, "magnetic_order": "antiferromagnetic"}, "notes_on_the_results": {"notes": ["At Sb1 the calculation gives a contact hyperfine field of size 4.5 T.", "At Sb2 the calculation gives a contact hyperfine field of size 7.1 T.", "By Löwdin's projections, Sb1's valence shell holds 1.73 s and 4.05 p electrons, of which the p orbital along the axis of Vzz holds 1.31 electrons, and the two across it 1.37 each on average; Sb2's valence shell holds 1.74 s and 4.09 p electrons, of which the p orbital along the axis of Vzz holds 1.26 electrons, and the two across it 1.41 each on average. These counts move charge from anions to cations, so they compare only between sites with like neighbours, and to about 0.03 electron. In our tests an imbalance of under 0.2 electron followed the gradient poorly. In a few test crystals an s electron was worth about −19 mm/s of shift, and a p electron +1.", "The remaining notes are on the crystal's structure and ground state.", "Spin–orbit coupling takes the ground state's density of states at the Fermi level from 0.27 to 0.37 per eV per atom."]}, "run_times": {"this_property": ["r²SCAN+rVV10 single point with electric field gradients, 2 runs (16 atoms, spin-polarised): 1.8 min (288 k-points) and 2.6 min (150 k-points) on 16 vCPUs.", "r²SCAN+rVV10 single point (16 atoms, 150 k-points, spin-polarised): 2.3 min on 16 vCPUs (Intel Xeon).", "Together these used 1.8 vCPU-hours."]}}